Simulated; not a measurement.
{"material": "amorphous Hf₅₀Ti₅₀ oxide", "family": "amorphous high-κ oxides", "design": {"base": "Hf", "second": "Ti", "second_percent": 50, "third": null, "third_percent": 0, "fourth": null, "fourth_percent": 0, "nitrogen": 0}, "nominal_atomic_percent": {"Hf": 16.67, "O": 66.67, "Ti": 16.67}, "method": "One cell of this glass, which learned potentials quenched from the melt and DFT then relaxed. One cell's values scatter about the glass's. Springs kept the hot anions from pairing. So fast a quench leaves more disorder than a real glass has, and the composition may really crystallise or unmix. VASP then calculated the cells in r²SCAN+rVV10 at one k-point, without spin. A learned potential proposes how the ions follow a strain or a field, and directions in which it slides are pinned. That can leave one cell's modulus a fifth too high. The moduli are Voigt's averages, an upper bound. Neighbours are counted within 1.32 times the cation's usual distance to its three nearest anions, and their means are over the cations. The mean bond length averages each kind of bond's median. The formation energy is from the elements' crystals and molecules, with no correction. The electrons' responses are plain r²SCAN's. The spectrum is of independent electrons on a finer mesh, with the empty bands raised by HSE06's shift. Tauc's line is fitted where α is 30,000 to 200,000 per cm, and no gap is given where it ends well below the cells' lowest transitions. The index is at 633 nm, from ε∞ in a finite field, with that spectrum's dispersion.", "check_against_measurements": {"summary": "Against measurements on dense films and bulk glasses of oxides and oxynitrides, this method's mean error, and its root-mean-square error in a change, were: density 1% low and 5% (45 cases); Young's modulus 18% low and 21% (29 cases); index 1% high and 3% (34 cases); dielectric constant κ 3% low and 37% (76 cases); Tauc gap 13% low and 23% (31 cases, and 1 with no value). Over amorphous materials of all sorts, they were 1% high and 2% for 50 bond lengths, and 1% high and 13% for 53 coordination numbers. No formation energy or thermal conductivity was compared.", "properties": {"density": {"bar": "met", "least_change_taken_as_resolved": "12%"}, "Young's modulus": {"bar": "missed, with an error in a change of 21% (23% among films), against a bar of 11% and 64% for predicting no change", "least_change_taken_as_resolved": "26%"}, "refractive index": {"bar": "missed, with an error in a change of 4.1% among films, against a bar of 3.5% and 19% for predicting no change", "least_change_taken_as_resolved": "7%"}, "dielectric constant κ": {"bar": "missed, with an error in a change of 37% (45% among films), against a bar of 15% and 90% for predicting no change", "least_change_taken_as_resolved": "57%"}, "Tauc gap": {"bar": "missed, with an error in a change of 23%, against a bar of 9% and 39% for predicting no change", "least_change_taken_as_resolved": "26%"}, "mean bond length": {"bar": "missed, with an error in a change of 2.7% among films, against a bar of 2% and 22% for predicting no change", "least_change_taken_as_resolved": "4%"}, "mean coordination number": {"bar": "missed, with an error in a change of 13% (15% among films), against a bar of 10% and 69% for predicting no change", "least_change_taken_as_resolved": "17%"}}}, "atoms_in_the_cell": {"Hf": 17, "O": 68, "Ti": 17}, "density_g_per_cm3": 6.889, "youngs_modulus_gpa": 122.582, "mean_coordination": 6.059, "mean_bond_length_angstrom": 2.042, "formation_energy_ev_per_atom": -3.503, "static_dielectric_constant": 24.933, "refractive_index": 2.255, "tauc_gap_ev": 4.119, "bulk_modulus_gpa": 102.924, "shear_modulus_gpa": 47.093, "electronic_dielectric_constant": 4.853, "hse06_gap_between_levels_at_gamma_ev": 4.171, "failures": [], "structure_from_the_learned_potential": {"cubic_cell_side_angstrom": 10.615, "positions_angstrom": {"Hf": [[2.372, 3.991, 5.796], [6.032, 7.39, 4.679], [8.713, 7.476, 2.516], [8.431, 4.45, 4.269], [6.865, 4.917, 7.291], [7.997, 0.025, 1.224], [0.018, 8.698, 0.094], [5.734, 2.027, 6.061], [5.208, 9.347, 2.017], [4.216, 6.04, 1.719], [4.227, 3.509, 8.758], [6.491, 3.772, 0.88], [0.449, 9.35, 4.912], [1.617, 6.202, 8.641], [9.031, 7.636, 7.279], [6.25, 7.38, 9.96], [8.079, 2.108, 8.872]], "O": [[10.365, 8.858, 6.647], [9.423, 9.197, 1.611], [6.524, 0.596, 8.816], [9.705, 5.815, 3.353], [1.699, 7.423, 10.282], [3.589, 4.094, 4.244], [1.615, 9.888, 9.085], [9.617, 3.457, 5.762], [4.015, 3.055, 6.769], [7.17, 8.963, 2.599], [3.821, 10.347, 0.712], [9.925, 2.561, 9.897], [5.165, 2.646, 10.396], [7.316, 8.445, 5.97], [4.194, 9.823, 9.035], [2.574, 4.481, 9.569], [4.556, 0.154, 6.588], [9.121, 8.794, 4.196], [5.65, 6.005, 6.015], [6.894, 3.625, 5.502], [2.803, 1.959, 2.219], [1.627, 9.517, 0.98], [1.283, 5.255, 4.731], [9.945, 0.595, 5.222], [7.71, 2.026, 0.292], [3.115, 7.667, 8.403], [4.845, 7.376, 3.01], [10.597, 5.069, 9.387], [5.143, 5.404, 8.398], [1.447, 2.29, 5.131], [7.318, 6.26, 3.659], [9.539, 1.309, 7.812], [7.112, 0.44, 6.077], [1.55, 1.801, 10.241], [5.003, 1.709, 4.261], [6.272, 3.014, 7.98], [9.738, 1.278, 1.576], [9.868, 7.571, 9.2], [5.677, 5.566, 0.285], [2.248, 9.931, 5.878], [0.353, 3.929, 1.229], [10.166, 6.838, 1.069], [9.65, 10.425, 10.053], [1.393, 1.166, 7.574], [5.68, 8.048, 8.062], [0.892, 0.134, 3.275], [8.506, 5.761, 6.218], [1.048, 7.842, 3.758], [7.674, 3.619, 2.511], [7.692, 6.353, 8.742], [5.963, 0.617, 1.514], [8.035, 9.154, 8.291], [6.416, 9.33, 0.118], [8.153, 0.654, 3.304], [2.348, 5.799, 2.043], [4.959, 4.121, 2.156], [5.728, 9.564, 4.308], [4.38, 7.785, 0.507], [7.769, 7.099, 0.662], [9.84, 3.066, 3.316], [0.166, 6.321, 7.186], [8.521, 3.946, 8.13], [4.181, 8.011, 5.7], [3.499, 9.915, 3.242], [8.34, 4.493, 0.239], [0.914, 3.651, 7.351], [2.885, 5.585, 7.066], [3.762, 1.49, 8.832]], "Ti": [[0.953, 3.533, 10.223], [2.939, 0.137, 7.835], [9.969, 4.641, 7.206], [0.294, 0.889, 9.206], [9.31, 3.096, 1.342], [0.966, 6.119, 3.247], [4.092, 2.823, 3.174], [7.64, 9.952, 4.528], [4.302, 6.831, 7.274], [2.936, 8.89, 10.152], [9.13, 6.103, 10.274], [9.999, 1.291, 3.437], [2.348, 0.199, 2.116], [5.117, 0.617, 10.146], [3.918, 9.736, 5.15], [6.603, 9.668, 7.534], [0.149, 1.957, 6.309]]}}, "structure_relaxed_by_dft": {"cubic_cell_side_angstrom": 10.596, "positions_angstrom": {"Hf": [[2.36, 3.972, 5.794], [6.026, 7.393, 4.66], [8.697, 7.463, 2.502], [8.429, 4.45, 4.27], [6.847, 4.919, 7.269], [7.988, 0.029, 1.211], [0.022, 8.693, 0.082], [5.725, 2.034, 6.054], [5.206, 9.328, 2.006], [4.207, 6.031, 1.698], [4.231, 3.514, 8.744], [6.482, 3.76, 0.89], [0.455, 9.327, 4.896], [1.608, 6.197, 8.623], [9.021, 7.616, 7.245], [6.24, 7.355, 9.93], [8.054, 2.112, 8.861]], "O": [[10.356, 8.854, 6.642], [9.4, 9.184, 1.6], [6.506, 0.598, 8.805], [9.685, 5.799, 3.323], [1.7, 7.39, 10.273], [3.58, 4.115, 4.249], [1.59, 9.866, 9.111], [9.602, 3.441, 5.757], [4.007, 3.058, 6.763], [7.163, 8.941, 2.617], [3.805, 10.324, 0.702], [9.909, 2.563, 9.865], [5.154, 2.643, 10.378], [7.322, 8.432, 5.962], [4.179, 9.808, 9.006], [2.57, 4.481, 9.552], [4.542, 0.173, 6.586], [9.117, 8.775, 4.182], [5.639, 6.014, 6.004], [6.879, 3.628, 5.49], [2.784, 1.966, 2.224], [1.637, 9.446, 1.014], [1.224, 5.202, 4.74], [9.915, 0.586, 5.202], [7.712, 2.031, 0.303], [3.086, 7.677, 8.369], [4.848, 7.363, 2.986], [10.579, 5.054, 9.364], [5.129, 5.418, 8.379], [1.454, 2.258, 5.133], [7.315, 6.25, 3.663], [9.5, 1.304, 7.79], [7.1, 0.451, 6.066], [1.543, 1.774, 10.255], [4.958, 1.705, 4.27], [6.248, 3.016, 7.97], [9.744, 1.289, 1.568], [9.877, 7.551, 9.168], [5.672, 5.542, 0.271], [2.246, 9.915, 5.872], [0.367, 3.928, 1.226], [10.151, 6.825, 1.05], [9.605, 10.417, 10.044], [1.371, 1.139, 7.576], [5.664, 8.04, 8.038], [0.898, 0.116, 3.269], [8.493, 5.749, 6.195], [1.059, 7.798, 3.772], [7.672, 3.611, 2.514], [7.686, 6.349, 8.71], [5.954, 0.62, 1.506], [8.019, 9.111, 8.302], [6.407, 9.295, 0.131], [8.148, 0.653, 3.279], [2.346, 5.755, 2.054], [4.96, 4.128, 2.166], [5.723, 9.561, 4.306], [4.374, 7.763, 0.487], [7.755, 7.078, 0.652], [9.84, 3.071, 3.317], [0.162, 6.299, 7.16], [8.493, 3.938, 8.108], [4.171, 8.015, 5.674], [3.498, 9.902, 3.228], [8.324, 4.484, 0.239], [0.912, 3.622, 7.36], [2.869, 5.58, 7.045], [3.737, 1.499, 8.819]], "Ti": [[0.962, 3.519, 10.202], [2.933, 0.127, 7.821], [9.954, 4.621, 7.202], [0.278, 0.89, 9.198], [9.302, 3.105, 1.346], [0.963, 6.079, 3.247], [4.069, 2.839, 3.176], [7.641, 9.947, 4.509], [4.277, 6.837, 7.238], [2.926, 8.853, 10.141], [9.122, 6.094, 10.244], [10.002, 1.296, 3.42], [2.347, 0.201, 2.097], [5.083, 0.628, 10.114], [3.917, 9.752, 5.13], [6.604, 9.642, 7.517], [0.134, 1.935, 6.304]]}}, "run_times": ["melt and quench on the learned potential PET-MAD-S 1.6, 6 runs (102 atoms): 5,687 to 14,822 s each on 4 vCPUs (Intel Xeon).", "r²SCAN+rVV10 relaxation in VASP, 6 runs (102 atoms): 399 to 1,999 s each on 16 vCPUs (AMD EPYC, Intel Xeon).", "r²SCAN response to a field in VASP, 4 runs (102 atoms): 1,159 to 2,016 s each on 16 vCPUs (AMD EPYC, Intel Xeon).", "r²SCAN+rVV10 force constants in VASP, 4 runs (102 atoms): 757 to 1,000 s each on 16 vCPUs (AMD EPYC, Intel Xeon).", "r²SCAN+rVV10 elastic constants in VASP, 6 runs (102 atoms): 985 to 2,666 s each on 16 vCPUs (AMD EPYC, Intel Xeon).", "HSE06 levels in VASP, 4 runs (102 atoms): 201 to 255 s each on 16 vCPUs (AMD EPYC, Intel Xeon).", "r²SCAN optical spectrum in VASP, 4 runs (102 atoms): 689 to 934 s each on 16 vCPUs (AMD EPYC, Intel Xeon)."]}